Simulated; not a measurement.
{"formula": "LiCa2Fe2N3", "space_group": "C2/c", "property": "electric field gradients and quadrupole couplings", "method": {"name": "r²SCAN", "program": "dft", "known_error": "In our tests on 74 crystals, none a known magnet or with a U, 83 quadrupole couplings lay typically 10% from the measured ones, but small ones can be far off, and in four salts with nearly degenerate d orbitals Fe's Mössbauer splittings were mostly 1.6 to 3 times too large."}, "notes": ["The gradients are for atoms at rest. Vzz is the tensor's principal value of largest size. A coupling is the size of eQVzz/h, for the isotope's tabulated quadrupole moment Q (Stone, IAEA, INDC(NDS)-0833, 2021). A site's number counts its element's sites in the structure's order.", "The gradients are those of the magnetic state, whose order, uneven filling of the orbitals or slight distortion can give a site a gradient or an asymmetry that the structure's symmetry forbids. Where it makes a site's atoms differ, the largest is given. An NQR line leaves out the hyperfine field of that order, which would split it.", "The remaining notes are on the crystal's structure and ground state.", "r²SCAN can choose the wrong magnetic order, or give one to a crystal that really has none."], "caution": "Some of these results are doubtful; see the notes after them.", "structure": {"cell": {"a": 6.281, "b": 10.994, "c": 6.323, "beta": 94.3}, "sites": [["Li", "4e", 0, 0.1841, 0.25], ["Ca", "8f", 0.2436, 0.0624, 0.9006], ["Fe", "8f", 0.1267, 0.2973, 0.6069], ["N", "4e", 0, 0.5782, 0.25], ["N", "8f", 0.1378, 0.1335, 0.527]], "relaxed_in": "r²SCAN", "starting_structure": "a calculated one from the Open Quantum Materials Database"}, "values": {"sites": {"Li": {"Vzz_1e21_V_per_m2": -0.44, "asymmetry": 0.01, "isotope": "7Li", "quadrupole_coupling_size_MHz": 0.428, "highest_NQR_line_MHz": 0.214}, "Ca": {"Vzz_1e21_V_per_m2": 2.27, "asymmetry": 0.92, "isotope": "43Ca", "quadrupole_coupling_size_MHz": 2.24, "highest_NQR_line_MHz": 0.436}, "Fe": {"Vzz_1e21_V_per_m2": 10.3, "asymmetry": 0.67}, "N1": {"Vzz_1e21_V_per_m2": 2.0, "asymmetry": 0.49, "Vzz_axis": "at 88° to its shortest bond (to Fe)", "isotope": "14N", "quadrupole_coupling_size_MHz": 0.989, "highest_NQR_line_MHz": 0.862}, "N2": {"Vzz_1e21_V_per_m2": -1.71, "asymmetry": 0.41, "Vzz_axis": "at 26° to its shortest bond (to Fe)", "isotope": "14N", "quadrupole_coupling_size_MHz": 0.844, "highest_NQR_line_MHz": 0.72}}}, "ground_state": {"method": "r²SCAN", "program": "dft", "energy_above_hull_meV_per_atom": 0, "magnetic_order": "antiferromagnetic"}, "notes_on_the_results": {"notes": ["By Löwdin's projections, N1's p orbital along the axis of Vzz holds 1.44 electrons, and the two across it 1.46 each on average; N2's p orbital along the axis of Vzz holds 1.49 electrons, and the two across it 1.46 each on average. These counts move charge from anions to cations, so they compare only between sites with like neighbours, and to about 0.03 electron. In our tests an imbalance of under 0.2 electron followed the gradient poorly.", "Where the asymmetry is near 1, Vzz's sign and axis say little.", "The remaining notes are on the crystal's structure and ground state.", "Without a U, the gap in r²SCAN of a compound with moments on an open d shell can be several times too narrow."]}, "run_times": {"this_property": ["r²SCAN single point with electric field gradients (16 atoms, 192 k-points, spin-polarised): 54 s on 16 vCPUs (Intel Xeon).", "r²SCAN single point (16 atoms, 192 k-points, spin-polarised): 58 s on 16 vCPUs (Intel Xeon).", "Together these used 30 vCPU-minutes."]}}